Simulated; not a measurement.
{"film": "amorphous In–Ga–Zn oxide (In:Ga:Zn = 1:3:6)", "defect": "an oxygen vacancy", "method": "Plane-wave PAW DFT in VASP 6.6.1, with the potentials In_d, Ga_d_GW, Zn, O and H, at 450 eV, in a periodic amorphous cell of about 72 metal atoms, made self-consistent at the one k-point (¼, ¼, ¼). Each run begins with a rough one in PBEsol, which in a charged cell gives a BRMIX warning, as it starts from neutral atoms. Every run is a single point at a structure that r²SCAN relaxed in our DFT code, in a cell that a learned potential had quenched. A defect's structure is a minimum from a search about one site. It needn't be the lowest there, nor its charge the stable one. The cell has one defect for about 100 O, and a uniform background cancels any charge. Its O are matched to the perfect film's by the least movement, which also names any vacant site, and a distance from the defect is from the nearest of that site and its H. r²SCAN and LAK are meta-GGAs, and HSE06 is a screened hybrid. A quadrupole coupling, as NMR sees it, is C_Q = eQV_zz/h, where V_zz is the largest principal value in size of the electric field gradient at the nucleus, with the atoms at rest and no spin. η is that tensor's asymmetry, from 0 to 1, and near 1 the sign of C_Q means little. Q is 2.85783 for ²H, −25.58 for ¹⁷O, 772 for ¹¹⁵In, 107 for ⁷¹Ga and 122 for ⁶⁷Zn, in mb (Pyykkö, Mol. Phys. 116, 1328, 2018), the last good to 8%. The cores are frozen, so their polarisation is left out. The atoms described are any H, any hydroxyl's O, the nearest metal to any H on metal and, where electrons are trapped, the nearby metal or pair of metals whose spheres gain most s electrons in r²SCAN. Beside an H, those must also match the metals that hold the electrons in our DFT code. If that leaves no O or no metal, the most changed one is added, which is that within 4 Å whose 1s level the defect moves most, up or down. In, Ga and Zn count as bonded to O within 2.65, 2.35 and 2.5 Å, and to H within 2.45, 2.2 and 2.25, and H to O within 1.3.", "film's_making": "The film is modelled by 8 cubic, periodic and stoichiometric cells of 154 atoms, with no surface and no hydrogen of their own. A learned potential cooled each from a melt, at 10 K/ps from 1,900 to 700 K, at no pressure. r²SCAN relaxed the cells to zero pressure, though a cube keeps a shear stress of about 1 GPa, and aged them: it put a vacancy (neutral, and +2) or a proton at each O, or a hydride beside each metal atom, relaxed, undid that and relaxed again, and kept any form that was over 0.04 eV lower with no O–O or metal–metal bond. A wider search can still find lower ones. A sputtered or ALD film isn't made so, and its structure may differ.", "known_errors": "Against PySCF's r²SCAN with all electrons in 11 small molecules, the gradients at In, Ga and Zn were on average 10 to 12% too small with the usual potentials, and 2 to 4% with semicore ones, which free the next s and p shells. With either they were about 4% too small at O, and 3% too large at H. In four cells of amorphous InGaZnO₄, semicore potentials raised In's by 10%, Ga's by 9% and Zn's by 4%. No value here is corrected for that. In five defects' cells with the usual potentials, a cutoff of 600 eV or four k-points moved an element's in r²SCAN by under 1% on average. No larger cell was tried, and no second code has repeated a film.", "lab_check": "Against seven measured couplings of Zn, Ga and O in crystalline oxides and hydroxides, r²SCAN's median miss was 20%, which misses our bar of 15%, LAK's 20% and HSE06's 18%. r²SCAN's were 20 to 26% too small at three Ga, 43% at the one Zn, and up to 17% too large at three O. With semicore potentials, which we tried afterwards, its median miss was 18%. We found none at In or H, or in a film.", "series": "Quadrupole couplings: oxygen vacancies in amorphous In–Ga–Zn oxide (In:Ga:Zn = 1:3:6)", "cell": {"name": "cell 1, site 99", "atoms_with_no_defect": "In7 Ga21 Zn42 O84", "side_Å": 12.53, "film's_density_g/cm³": 5.44}, "charge": "+2", "metals_about_the_vacant_site_in_the_perfect_film": "Zn4", "atoms_within_4_Å_of_the_defect_or_described_below,_by_their_numbers_in_this_cell,_xyz_in_Å": "the vacant site: 0.00 0.00 0.00; Zn 43: 1.44 0.32 1.60; Zn 55: 0.01 1.36 -1.86; Zn 52: 1.33 -2.12 -0.43; O 96: 2.49 -0.55 0.05; Zn 40: -2.49 -0.74 0.22; Zn 65: -1.12 2.12 1.29; O 149: -0.25 0.97 2.65; O 116: -2.64 1.05 0.83; O 128: -1.45 2.32 -1.33; O 119: 1.88 1.23 -2.05; O 101: -2.05 -1.93 -1.22; O 80: -1.95 -1.55 1.90; O 112: 1.59 -1.42 2.43; O 130: 0.89 -2.15 -2.31; O 126: 0.03 -3.29 0.45; Zn 62: -1.05 -1.51 -2.81; O 70: -0.23 0.17 -3.42; In 0: -0.09 -2.70 2.45; O 77: 2.12 2.01 2.20; Zn 45: 3.53 0.80 -0.97; Zn 30: -3.29 1.80 -0.90; Zn 60: 1.66 -0.67 -3.42; O 91: -0.36 3.79 1.07; In 1: -1.84 -0.17 3.52", "nuclei": [{"nucleus": "¹⁷O of atom 96", "is": "the most changed O within 4 Å", "neighbours_(and_how_many_O_each_metal_has)": "Ga at 1.92 Å (4 O), Zn at 1.99 Å (4 O), Zn at 2.01 Å (4 O), Zn at 2.07 Å (4 O)", "from_the_defect_Å": 2.55, "in_the_perfect_film": "Ga at 1.84 Å (4 O), Zn at 1.93 Å (4 O), Zn at 1.97 Å (4 O), Zn at 2.39 Å (5 O)", "moved_from_there_Å": 0.3, "in_the_perfect_film_in_r²SCAN": {"C_Q_MHz": 3.47, "η": 0.7}, "C_Q_MHz": {"r²SCAN": 2.75, "LAK": 2.7, "HSE06": 2.8}, "η": {"r²SCAN": 0.39, "LAK": 0.43, "HSE06": 0.35}}, {"nucleus": "⁶⁷Zn of atom 55", "is": "the most changed metal within 4 Å", "neighbours": "O at 1.82, 1.89 and 1.97 Å; nearest metal Ga at 2.81 Å", "from_the_defect_Å": 2.3, "in_the_perfect_film": "O at 1.90, 1.95, 1.98 and 2.04 Å; nearest metal Ga at 2.99 Å", "moved_from_there_Å": 0.36, "in_the_perfect_film_in_r²SCAN": {"C_Q_MHz": 24.6, "η": 0.58}, "C_Q_MHz": {"r²SCAN": 51.8, "LAK": 52.3, "HSE06": 53.0}, "η": {"r²SCAN": 0.6, "LAK": 0.58, "HSE06": 0.67}}], "other_atoms_within_4_Å": {"columns": "the atom (and its neighbours), its distance from the defect in Å, C_Q in MHz in the perfect film in r²SCAN, the same here in r²SCAN, LAK and HSE06, and η here in r²SCAN", "rows": ["Zn 43 (4 O, was 5 O) 2.18 22.3 32.9 33.6 33.2 0.69", "Zn 52 (4 O) 2.54 14.9 31.8 32.5 32.1 0.07", "Zn 40 (4 O) 2.61 -14.4 38.1 38.8 38.8 0.55", "Zn 65 (3 O) 2.72 45.1 50.3 51.3 51.1 0.52", "O 149 (In2Zn2) 2.83 3.23 2.54 2.37 2.70 0.87", "O 116 (Zn4) 2.96 2.76 3.29 3.26 3.29 0.84", "O 128 (Zn3) 3.05 4.37 4.81 4.55 5.00 0.94", "O 119 (GaZn3) 3.05 2.65 3.68 3.47 3.83 0.35", "O 101 (GaZn3) 3.07 2.89 3.37 3.20 3.46 0.30", "O 80 (In2Zn2) 3.13 -1.51 -2.32 -2.21 -2.38 0.35", "O 112 (InGaZn) 3.23 4.17 4.33 4.13 4.45 0.77", "O 130 (GaZn3) 3.27 -2.27 2.37 2.22 2.48 0.43", "O 126 (InZn3) 3.32 2.28 2.27 2.17 2.31 0.47", "Zn 62 (4 O) 3.36 19.9 20.9 21.4 21.3 0.83", "O 70 (InZn3) 3.43 -3.54 -3.39 -3.20 -3.60 0.09", "In 0 (6 O) 3.64 -101 -96 -96 -101 0.88", "O 77 (InGaZn2) 3.66 2.92 2.50 2.26 2.69 0.68", "Zn 45 (4 O) 3.75 -17.5 -17.1 -17.4 -17.7 0.05", "Zn 30 (4 O) 3.86 25.2 26.4 26.7 26.7 0.05", "Zn 60 (5 O) 3.86 -20.5 -20.3 -20.7 -21.0 0.20", "O 91 (GaZn2) 3.95 5.13 5.07 4.68 5.26 0.54", "In 1 (5 O) 3.98 266 -267 -264 -284 0.68"]}, "run_times": ["r²SCAN ground state, with core levels and field gradients, in VASP, 2 runs (153 to 154 atoms): 414 to 485 s each on 16 vCPUs (AMD EPYC, Intel Xeon).", "LAK ground state, with core levels and field gradients, in VASP (153 atoms): 741 s on 16 vCPUs (AMD EPYC).", "HSE06 ground state, with core levels and field gradients, in VASP (153 atoms): 1,524 s on 16 vCPUs (Intel Xeon)."]}